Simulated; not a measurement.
{"formula": "Tl2CaCdCl6", "space_group": "P4mm", "property": "band gap", "method": {"name": "HSE06, without phonons or spin–orbit coupling, but for the values that name the coupling", "program": "dft", "known_error": "In our tests on ten halides of Tl or Pb, HSE06 without spin–orbit coupling missed the measured gap by 0.3 eV on average, either way."}, "notes": ["The change that spin–orbit coupling makes to the gap is from HSE06 made self-consistent with it.", "In our tests on five halides of Tl or Pb, HSE06's gap with the coupling was 0.4 to 1.0 eV narrower than the measured one."], "structure": {"cell": {"a": 7.385, "c": 5.277}, "sites": [["Tl", "2c", 0.5, 0, 0], ["Ca", "1a", 0, 0, 0.4279], ["Cd", "1b", 0.5, 0.5, 0.4274], ["Cl", "1a", 0, 0, 0.9228], ["Cl", "1b", 0.5, 0.5, 0.9141], ["Cl", "4d", 0.2542, 0.2542, 0.3914]], "relaxed_in": "r²SCAN+rVV10", "starting_structure": "a calculated one from the Alexandria database"}, "values": {"band_gap_eV": 5.27, "gap_type": "indirect", "valence_top_at": "R", "conduction_bottom_at": "Z", "least_direct_gap_eV": 5.31, "least_direct_gap_at": "Z", "band_gap_with_spin_orbit_eV": 4.98, "gap_type_with_spin_orbit": "indirect, but nearly direct", "least_direct_gap_with_spin_orbit_eV": 5.01}, "ground_state": {"method": "r²SCAN+rVV10", "program": "dft", "energy_above_hull_meV_per_atom": 54, "band_gap_eV": 4.5, "band_gap_with_spin_orbit_eV": 4.17, "magnetic_order": "none"}, "run_times": {"this_property": ["HSE06 single point (10 atoms, 16 k-points): 9 s on 16 vCPUs (Intel Xeon).", "HSE06 single point with band energies (10 atoms, 16 k-points, bands at 1 k-point): 13 s on 16 vCPUs (Intel Xeon).", "HSE06+SOC single point with band energies (10 atoms, 16 k-points, bands at 1 k-point): 73 s on 16 vCPUs (Intel Xeon).", "Together these used 25 vCPU-minutes."]}}